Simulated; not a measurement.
{"formula": "SrAg3Ge", "space_group": "P4/nmm", "property": "electric field gradients and quadrupole couplings", "method": {"name": "r²SCAN", "program": "dft", "known_error": "In our tests on 74 crystals, 83 quadrupole couplings of various elements lay typically 10% from the measured ones, and within 25% four times in five, though small ones can be far off."}, "notes": ["The gradients are for atoms at rest. Vzz is the tensor's principal value of largest size. A coupling is the size of eQVzz/h, for the isotope's tabulated quadrupole moment Q (Stone, IAEA, INDC(NDS)-0833, 2021). A site's number counts its element's sites in the structure's order."], "caution": "Some of these results are doubtful; see the notes after them.", "structure": {"origin_choice": 2, "cell": {"a": 6.155, "c": 5.88}, "sites": [["Sr", "2a", 0.75, 0.25, 0], ["Ag", "2c", 0.25, 0.25, 0.1958], ["Ag", "4e", 0, 0, 0.5], ["Ge", "2c", 0.25, 0.25, 0.7533]], "relaxed_in": "r²SCAN", "starting_structure": "a guess, made by putting other elements into another crystal's structure, and relaxing or resizing it with learned potentials"}, "values": {"sites": {"Sr": {"Vzz_1e21_V_per_m2": 0.7, "asymmetry": 0.0, "isotope": "87Sr", "quadrupole_coupling_size_MHz": 5.19, "highest_NQR_line_MHz": 0.865}, "Ag1": {"Vzz_1e21_V_per_m2": -10.5, "asymmetry": 0.0}, "Ag2": {"Vzz_1e21_V_per_m2": -8.95, "asymmetry": 0.39}, "Ge": {"Vzz_1e21_V_per_m2": 4.58, "asymmetry": 0.0, "Vzz_axis": "along c (towards a neighbouring Ag)", "isotope": "73Ge", "quadrupole_coupling_size_MHz": 21.7, "highest_NQR_line_MHz": 3.62}}}, "ground_state": {"method": "r²SCAN", "program": "dft", "energy_above_hull_meV_per_atom": 52, "magnetic_order": "none"}, "notes_on_the_results": {"notes": ["By Löwdin's projections, Ge's p orbital along the axis of Vzz holds 1.08 electrons, and the two across it 1.17 each on average. These counts move charge from anions to cations, so they compare only between sites with like neighbours, and to about 0.03 electron. In our tests an imbalance of under 0.2 electron followed the gradient poorly.", "At Sr, Ag1 and Ag2, a coarser mesh of k-points may change the gradient by up to a quarter, or by 0.04 × 10²¹ V/m² where it is small."]}, "run_times": {"this_property": ["r²SCAN single point with electric field gradients, 2 runs (10 atoms): 12 s (864 k-points) and 20 s (1,764 k-points) on 16 vCPUs (AMD EPYC).", "r²SCAN single point (10 atoms, 384 k-points): 32 s on 4 vCPUs (AMD EPYC).", "Together these used 11 vCPU-minutes."]}}